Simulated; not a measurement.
{"formula": "C15H16BrNO4", "space_group": "P2_1", "property": "electric field gradients and quadrupole couplings", "method": {"name": "r²SCAN+rVV10", "program": "dft", "known_error": "In our tests on 74 crystals, 83 quadrupole couplings of various elements lay typically 10% from the measured ones, and within 25% four times in five, though small ones can be far off."}, "notes": ["The gradients are for atoms at rest. Vzz is the tensor's principal value of largest size. A coupling is the size of eQVzz/h, for the isotope's tabulated quadrupole moment Q (Stone, IAEA, INDC(NDS)-0833, 2021). A site's number counts its element's sites in the structure's order.", "Our tests had no ²H, and no ¹⁴N in a molecule. Where water or a CH₃, NH₃ or NH₄ group turns, a measured coupling is an average, and can be far smaller.", "The remaining notes are on the crystal's structure and ground state.", "In a crystal of molecules, the gap in r²SCAN+rVV10 was typically 35 to 45% narrower than by G₀W₀ in our tests."], "caution": "Some of these results are doubtful; see the notes after them.", "structure": {"cell": {"a": 5.278, "b": 10.497, "c": 12.981, "beta": 99.67}, "sites": [["C", "2a", 0.0099, 0.0002, 0.4034], ["C", "2a", 0.0002, 0.4189, 0.501], ["C", "2a", 0.0774, -0.0001, 0.5977], ["C", "2a", 0.086, 0.5132, 0.8425], ["C", "2a", 0.0873, 0.3591, 0.2657], ["C", "2a", 0.1449, 0.9218, 0.6996], ["C", "2a", 0.1252, 0.5797, 0.9364], ["C", "2a", 0.1159, 0.6067, 0.4018], ["C", "2a", 0.2514, 0.5322, 0.7714], ["C", "2a", 0.2673, 0.3569, 0.5236], ["C", "2a", 0.2949, 0.9993, 0.7892], ["C", "2a", 0.3288, 0.6651, 0.9561], ["C", "2a", 0.3688, 0.3877, 0.6361], ["C", "2a", 0.4597, 0.6146, 0.7928], ["C", "2a", 0.4989, 0.6816, 0.8863], ["H", "2a", -0.0035, 0.5665, 0.9923], ["H", "2a", 0.0738, 0.9478, 0.1758], ["H", "2a", 0.0233, 0.303, 0.1952], ["H", "2a", 0.1471, 0.845, 0.4994], ["H", "2a", 0.17, 0.0653, 0.8218], ["H", "2a", 0.1882, 0.2945, 0.3242], ["H", "2a", 0.2179, 0.7433, 0.3226], ["H", "2a", 0.2557, 0.0487, 0.5868], ["H", "2a", 0.2214, 0.4313, 0.2465], ["H", "2a", 0.272, 0.8458, 0.6801], ["H", "2a", 0.2701, 0.2545, 0.51], ["H", "2a", 0.3832, 0.9357, 0.8517], ["H", "2a", 0.3421, 0.2476, 0.096], ["H", "2a", 0.4008, 0.3998, 0.4777], ["H", "2a", 0.4468, 0.056, 0.7639], ["H", "2a", 0.4119, 0.1264, 0.2635], ["O", "2a", 0.076, 0.6792, 0.317], ["O", "2a", 0.1708, 0.0782, 0.3919], ["O", "2a", 0.2883, 0.6277, 0.475], ["O", "2a", 0.4324, 0.8507, 0.3099], ["N", "2a", 0.2017, 0.4699, 0.6727], ["Br", "2a", 0.3726, 0.7654, 0.0792]], "relaxed_in": "r²SCAN+rVV10", "starting_structure": "a measured one from the Crystallography Open Database"}, "values": {"sites": {"C1": {"Vzz_1e21_V_per_m2": 3.85, "asymmetry": 0.79}, "C2": {"Vzz_1e21_V_per_m2": -0.79, "asymmetry": 0.62}, "C3": {"Vzz_1e21_V_per_m2": 1.0, "asymmetry": 0.55}, "C4": {"Vzz_1e21_V_per_m2": 3.0, "asymmetry": 0.09}, "C5": {"Vzz_1e21_V_per_m2": 0.6, "asymmetry": 0.52}, "C6": {"Vzz_1e21_V_per_m2": 1.03, "asymmetry": 0.42}, "C7": {"Vzz_1e21_V_per_m2": 2.49, "asymmetry": 0.2}, "C8": {"Vzz_1e21_V_per_m2": 3.88, "asymmetry": 0.85}, "C9": {"Vzz_1e21_V_per_m2": -2.84, "asymmetry": 0.58}, "C10": {"Vzz_1e21_V_per_m2": 1.12, "asymmetry": 0.89}, "C11": {"Vzz_1e21_V_per_m2": 0.71, "asymmetry": 0.55}, "C12": {"Vzz_1e21_V_per_m2": -3.41, "asymmetry": 0.47}, "C13": {"Vzz_1e21_V_per_m2": 4.0, "asymmetry": 0.64}, "C14": {"Vzz_1e21_V_per_m2": 3.08, "asymmetry": 0.15}, "C15": {"Vzz_1e21_V_per_m2": 2.49, "asymmetry": 0.19}, "H1": {"Vzz_1e21_V_per_m2": 2.88, "asymmetry": 0.06, "isotope": "2H", "quadrupole_coupling_size_MHz": 0.199, "highest_NQR_line_MHz": 0.152}, "H2": {"Vzz_1e21_V_per_m2": 2.83, "asymmetry": 0.07, "isotope": "2H", "quadrupole_coupling_size_MHz": 0.196, "highest_NQR_line_MHz": 0.15}, "H3": {"Vzz_1e21_V_per_m2": 2.79, "asymmetry": 0.04, "isotope": "2H", "quadrupole_coupling_size_MHz": 0.193, "highest_NQR_line_MHz": 0.146}, "H4": {"Vzz_1e21_V_per_m2": 2.57, "asymmetry": 0.03, "isotope": "2H", "quadrupole_coupling_size_MHz": 0.178, "highest_NQR_line_MHz": 0.134}, "H5": {"Vzz_1e21_V_per_m2": 2.81, "asymmetry": 0.03, "isotope": "2H", "quadrupole_coupling_size_MHz": 0.194, "highest_NQR_line_MHz": 0.147}, "H6": {"Vzz_1e21_V_per_m2": 2.81, "asymmetry": 0.04, "isotope": "2H", "quadrupole_coupling_size_MHz": 0.194, "highest_NQR_line_MHz": 0.147}, "H7": {"Vzz_1e21_V_per_m2": 2.68, "asymmetry": 0.12, "isotope": "2H", "quadrupole_coupling_size_MHz": 0.185, "highest_NQR_line_MHz": 0.144}, "H8": {"Vzz_1e21_V_per_m2": 2.55, "asymmetry": 0.02, "isotope": "2H", "quadrupole_coupling_size_MHz": 0.176, "highest_NQR_line_MHz": 0.133}, "H9": {"Vzz_1e21_V_per_m2": 2.78, "asymmetry": 0.03, "isotope": "2H", "quadrupole_coupling_size_MHz": 0.192, "highest_NQR_line_MHz": 0.145}, "H10": {"Vzz_1e21_V_per_m2": 2.64, "asymmetry": 0.03, "isotope": "2H", "quadrupole_coupling_size_MHz": 0.182, "highest_NQR_line_MHz": 0.138}, "H11": {"Vzz_1e21_V_per_m2": 2.69, "asymmetry": 0.02, "isotope": "2H", "quadrupole_coupling_size_MHz": 0.186, "highest_NQR_line_MHz": 0.14}, "H12": {"Vzz_1e21_V_per_m2": 2.81, "asymmetry": 0.02, "isotope": "2H", "quadrupole_coupling_size_MHz": 0.194, "highest_NQR_line_MHz": 0.147}, "H13": {"Vzz_1e21_V_per_m2": 2.88, "asymmetry": 0.06, "isotope": "2H", "quadrupole_coupling_size_MHz": 0.199, "highest_NQR_line_MHz": 0.153}, "H14": {"Vzz_1e21_V_per_m2": 2.77, "asymmetry": 0.05, "isotope": "2H", "quadrupole_coupling_size_MHz": 0.191, "highest_NQR_line_MHz": 0.146}, "H15": {"Vzz_1e21_V_per_m2": 2.8, "asymmetry": 0.03, "isotope": "2H", "quadrupole_coupling_size_MHz": 0.194, "highest_NQR_line_MHz": 0.147}, "H16": {"Vzz_1e21_V_per_m2": 2.74, "asymmetry": 0.06, "isotope": "2H", "quadrupole_coupling_size_MHz": 0.189, "highest_NQR_line_MHz": 0.145}, "O1": {"Vzz_1e21_V_per_m2": 12.5, "asymmetry": 0.24, "isotope": "17O", "quadrupole_coupling_size_MHz": 7.77, "highest_NQR_line_MHz": 2.3}, "O2": {"Vzz_1e21_V_per_m2": -15.1, "asymmetry": 0.03, "isotope": "17O", "quadrupole_coupling_size_MHz": 9.32, "highest_NQR_line_MHz": 2.8}, "O3": {"Vzz_1e21_V_per_m2": -14.7, "asymmetry": 0.04, "isotope": "17O", "quadrupole_coupling_size_MHz": 9.12, "highest_NQR_line_MHz": 2.73}, "O4": {"Vzz_1e21_V_per_m2": -14.0, "asymmetry": 0.31, "isotope": "17O", "quadrupole_coupling_size_MHz": 8.64, "highest_NQR_line_MHz": 2.55}, "N": {"Vzz_1e21_V_per_m2": -6.24, "asymmetry": 0.25, "isotope": "14N", "quadrupole_coupling_size_MHz": 3.08, "highest_NQR_line_MHz": 2.51}, "Br": {"Vzz_1e21_V_per_m2": 75.2, "asymmetry": 0.09, "Vzz_axis": "towards a neighbouring C", "isotope": "79Br", "quadrupole_coupling_size_MHz": 561, "highest_NQR_line_MHz": 281}}}, "ground_state": {"method": "r²SCAN+rVV10", "program": "dft", "energy_above_hull_meV_per_atom": 192, "magnetic_order": "none"}, "notes_on_the_results": {"notes": ["Among the atoms of Br, Vzz lies along 2 different directions.", "By Löwdin's projections, Br's p orbital along the axis of Vzz holds 1.19 electrons, and the two across it 1.94 each on average. These counts move charge from anions to cations, so they compare only between sites with like neighbours, and to about 0.03 electron. In our tests such counts followed large changes of a gradient, but not always those of about 10%.", "Where the asymmetry is near 1, Vzz's sign and axis say little."]}, "run_times": {"this_property": ["r²SCAN+rVV10 single point with electric field gradients (74 atoms, 56 k-points): 25 s on 16 vCPUs (AMD EPYC).", "r²SCAN+rVV10 single point (74 atoms, 56 k-points): 47 s on 16 vCPUs (AMD EPYC).", "Together these used 19 vCPU-minutes."]}}